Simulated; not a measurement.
{"formula": "BaCuAs", "space_group": "P6_3/mmc", "property": "Raman spectrum", "method": {"name": "harmonic modes at Γ, from force constants by displacements in r²SCAN+rVV10", "program": "The DFT code, with our own scripts for the modes and their symmetries", "known_error": "In our tests on 8 metals, half of 23 measured Raman lines were met within 2.1%, but three were 13 to 15% off."}, "notes": ["Only a few kinds of bond are examined in naming a mode's motion, so it may also stretch others.", "The lines' areas aren't calculated.", "The k-points can move a metal's low modes far: in our tests a denser mesh raised one by half in one metal, and made a large imaginary one real in another."], "caution": "Some of these results are doubtful; see the notes after them.", "structure": {"cell": {"a": 4.315, "c": 9.19}, "sites": [["Ba", "2a", 0, 0, 0], ["Cu", "2c", "1/3", "2/3", 0.25], ["As", "2d", "1/3", "2/3", 0.75]], "relaxed_in": "r²SCAN+rVV10", "starting_structure": "a calculated one from the Materials Project"}, "values": {"lines_allowed_by_symmetry": 2, "strongest_line_cm-1": null, "strongest_line_percent_of_area": null, "strongest_line_efficiency_1e-9_per_cm_per_sr": null, "total_efficiency_1e-9_per_cm_per_sr": null, "lines": [{"frequency_cm-1": 77, "symmetry": "E2g", "kinetic_energy_and_motion": "Cu 56%, As 44%"}, {"frequency_cm-1": 180, "symmetry": "E2g", "kinetic_energy_and_motion": "As 56%, Cu 44%; stretches Cu–As"}], "optical_modes_by_where_symmetry_allows_them": {"Raman": "2E2g", "infrared": "2A2u + 2E1u", "neither Raman nor infrared": "2B1g + B2u + E2u"}}, "ground_state": {"method": "r²SCAN+rVV10", "program": "dft", "energy_above_hull_meV_per_atom": 0, "magnetic_order": "none"}, "notes_on_the_results": {"notes": ["In r²SCAN+rVV10 the crystal has no gap, so any laser would be in resonance.", "A separate calculation of its harmonic spectrum, by frozen waves, found no imaginary mode at its own wavevectors."]}, "run_times": {"this_property": ["r²SCAN+rVV10 finite-difference Γ-point phonons with their ground state (6 atoms, 864 k-points): 1.9 min on 16 vCPUs (AMD EPYC)."]}}